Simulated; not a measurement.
{"formula": "KScGeBr6", "space_group": "P-31c", "property": "orbital make-up of the electronic states", "method": {"name": "r²SCAN+rVV10, with Löwdin's projections of the states", "program": "our DFT code", "known_error": "In our tests on 61 crystals, our DFT code and VASP agreed within 0.05 eV on a centre and 1 point on a share nine times in ten, but another choice of orbitals often changes a share by 10 to 60% of itself, and typically moves a centre by 0.1 eV, or by 0.3 for an early metal's d and 0.7 for a metal's p."}, "notes": ["Our DFT code projects the states on free atoms' orbitals, made orthogonal by Löwdin's method, and our own script averages over energy, so counts and shares are approximate.", "A shell's centre is the mean energy of the middle 80% of its filled states, over all its element's atoms, and its marks are the means around their 10% and 90% points. Its count includes its share of the bonds, so a formally empty shell has one too.", "Energies are from the valence-band top, and states are counted down to −17 eV. A shell may have gaps between its marks, so its centre is a mean and needn't be a level. Weight in a distant band can pull a mark far out, and the centre too.", "The shares of the highest filled and the lowest empty state are means over any states that are degenerate with them. Those within 0.3 eV can differ, since a flatter band nearby can outweigh that state.", "The rest of the states lies in shells that aren't named, such as most elements' outer s, or in no orbital, as between the atoms. Most metals' empty p shells aren't projected on, so their neighbours' counts and shares take in part of that weight.", "The d shell of Sc is wide enough to take in part of the neighbours' states, so its weight in the filled states can be too high.", "These states are calculated without spin–orbit coupling, which would split Br 4p.", "The remaining notes are on the crystal's structure and ground state.", "The gap of a halide in r²SCAN+rVV10 is typically 25 to 35% too narrow, by our tests."], "structure": {"cell": {"a": 7.052, "c": 13.704}, "sites": [["K", "2b", 0, 0, 0], ["Sc", "2c", "1/3", "2/3", 0.25], ["Ge", "2d", "2/3", "1/3", 0.25], ["Br", "12i", 0.0144, 0.3767, 0.137]], "relaxed_in": "r²SCAN+rVV10", "starting_structure": "a calculated one from the Alexandria database"}, "values": {"filled_shells": {"K 3p": {"electrons_per_atom": 6.0, "centre_eV": -12.51, "lower_mark_eV": -12.5, "upper_mark_eV": -12.5}, "Sc 3d": {"electrons_per_atom": 1.5, "centre_eV": null, "lower_mark_eV": null, "upper_mark_eV": -1.3}, "Ge 4s": {"electrons_per_atom": 2.0, "centre_eV": -5.78, "lower_mark_eV": -8.5, "upper_mark_eV": 0.0}, "Ge 4p": {"electrons_per_atom": 1.6, "centre_eV": null, "lower_mark_eV": null, "upper_mark_eV": -2.0}, "Br 4p": {"electrons_per_atom": 5.4, "centre_eV": -2.05, "lower_mark_eV": -3.4, "upper_mark_eV": -0.9}}, "shares_within_0.3_eV_of_the_valence_band_top_percent": {"Br 4p": 72, "Ge 4s": 23, "Sc 3d": 4, "the rest": 1}, "shares_within_0.3_eV_of_the_conduction_band_bottom_percent": {"Sc 3d": 86, "Br 4p": 8, "Ge 4p": 3, "the rest": 3}, "shares_of_the_highest_filled_state_percent": {"Br 4p": 73, "Ge 4s": 23, "Sc 3d": 3, "the rest": 1}, "shares_of_the_lowest_empty_state_percent": {"Sc 3d": 86, "Ge 4p": 6, "Br 4p": 5, "the rest": 3}}, "ground_state": {"method": "r²SCAN+rVV10", "program": "our DFT code", "energy_above_hull_meV_per_atom": 20, "magnetic_order": "none"}, "notes_on_the_results": {"notes": ["Part of Sc 3d lies far down, among the s bands, which pull its lower mark down to −9.3 eV, and can pull its centre too, which comes out at −2.58 eV, so neither is given as a value.", "Part of Ge 4p lies far down, among the s bands, which pull its lower mark down to −14.1 eV, and can pull its centre too, which comes out at −4.26 eV, so neither is given as a value.", "The highest energy at which K 3p holds most of the states is −12.48 eV, and the next band begins 5.15 eV above that."]}, "run_times": {"this_property": ["Our DFT code, r²SCAN+rVV10 single point with density of states (18 atoms, 48 k-points, 324-point k-mesh for the density of states): 34 s on 16 vCPUs (Intel Xeon)."]}}